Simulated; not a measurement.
{"title": "Dissociative adsorption, on bare wurtzite ZnO(10-10): Ti(OiPr)₄ dissociates at its bond to OiPr", "sort": "dissociative adsorption", "process": "Steps of this sort occur in chemical vapour and atomic layer deposition. These molecules and this surface are one of many combinations that were calculated for comparison, and need not be a working process.", "equation": "Ti(OiPr)₄ → Ti(OiPr)₃* + OiPr*", "notation": "A star marks what is bound to the surface. OiPr is isopropoxo.", "surface": "bare wurtzite ZnO(10-10)", "molecules": ["Ti(OiPr)₄, tetraisopropoxotitanium (TTIP)"], "series": [{"series": "on several surfaces: Ti(OiPr)₄ dissociates at its bond to OiPr", "what_changes": "the surface", "here": "bare wurtzite ZnO(10-10)"}, {"series": "on bare wurtzite ZnO(10-10): TiL₄ dissociates at its bond to L", "what_changes": "the ligand L", "here": "OiPr"}], "method": {"slab": "The slab was cut from the bulk crystal, with 4 bilayers, of which the lowest 2 are held. Its back is bare and relaxed. The cell has r²SCAN+rVV10's own lattice constants. For this record DFT relaxed all but the 64 held atoms of the slab's 128 (Zn₆₄O₆₄), in a periodic cell of 12.90 by 10.39 Å at 90° (1.34 nm²) that is 27.5 Å high.", "dft": "Plane-wave PAW DFT in our DFT code, with a cutoff of 540 eV (around which the plane waves fade out), the Γ point alone, Gaussian smearing of 0.01 eV and a dipole correction. Each gas is one molecule in a box, at the same cutoff. Structures were converged on r²SCAN+rVV10's own forces, to 0.03 eV/Å unless a doubt says otherwise, by our optimiser, in which a learned potential only chooses the next point. Each energy is then a single point with a search for lower electronic states, magnetic ones included. The values in HSE06-D3(BJ), rev-vdW-DF2, RPBE and ωB97M-V are such single points on r²SCAN+rVV10's structures, and not those methods' own minima or saddles. RPBE has no dispersion term, so can put a state that dispersion binds, as it does a large adsorbed molecule, far too high.", "search": "Paths were searched with the potential PET-MAD (PET-MAD-S 1.6, learned from r²SCAN without spin), with D3(BJ) added. From 8 choices of reacting atoms it relaxed 284 poses with the bonds half made, tried to climb from 46 of them to saddles, and drove the bonds from 20 other starts, and found 21 paths, repeats included. The choices were of these sorts: with the molecule's Ti brought to an O atom bonded to three Zn, and its O to a Zn atom bonded to three O, across the bond between those; with the molecule's Ti brought to an O atom bonded to three Zn, and its O to a Zn atom bonded to three O; with the molecule's Ti brought to an O atom bonded to four Zn, and its O to a Zn atom bonded to three O, across the bond between those. A second learned potential made 192 further searches for saddles and relaxed 200 poses of the adsorbed gas. 7 of the lowest paths were then tried in DFT. The record gives one that runs downhill from the gas if there is one, and otherwise the lowest, preferring those without side reactions. Each saddle has a negative curvature in DFT, and was followed down on both sides. A lower path, or another reaction altogether, may exist. Any barrier between the gas and the path's start wasn't searched for in DFT.", "zero_point_terms": "They are harmonic, from the vibrations of 15 atoms at and around the reacting bonds, with all the others held. Each is for r²SCAN+rVV10's own states, and needn't suit a method whose value is between others. None is given for a value whose free molecule isn't wholly among those atoms.", "warnings": "The optimiser's points go through the program's interface for dynamics, which can warn of a trajectory's energy whenever the search jumps to an unrelated structure. A real change of electronic state at a given structure shows against its single point, and is then listed as a doubt."}, "known_errors": ["This sort of step missed our check against measurements. Against 2 measured activation energies of water's and methanol's sticking on Si(001), with zero-point terms added, r²SCAN+rVV10 was off by 0.45 eV on average (123% of their mean size), and too low in each. On the same structures the error was 0.27 eV (74%) in HSE06-D3(BJ), 0.33 eV (92%) in rev-vdW-DF2, 0.15 eV (40%) in RPBE. An apparent activation energy of sticking is only a rough measure of the saddle's energy from the gas. No precursor was checked.", "In 97 random steps of this kind, searched with one potential, a second search with twice the tries found a path more than 0.1 eV lower, or one with no barrier, in 16, where barriers averaged 0.9 eV. Three slower ones hadn't ended, and neither search can find a mechanism that wasn't among its routes.", "On our structures, mostly of non-metals, VASP's single points repeated 133 of r²SCAN+rVV10's barriers to 0.008 eV on average (1% of their mean size), and 159 reaction energies to 0.012 eV (1%). A finer k-mesh moved such values by under 0.01 eV on average (under 1%), and by 0.17 eV at most.", "Energies are electronic ones, extrapolated to no smearing, with no zero-point, thermal or entropy terms and no spin–orbit coupling. They hold for this slab and coverage, and the slab's size wasn't varied for this case."], "doubts": ["Some of these results are doubtful; see the notes after them."], "reacting_bonds": {"site_and_mechanism": "with the molecule's Ti brought to an O atom bonded to three Zn, and its O to a Zn atom bonded to three O", "bonds_to_form": ["Ti129–O128", "O144–Zn119"], "bonds_to_break": ["Ti129–O144"]}, "outcome": "One saddle was found on the path.", "values": [{"quantity": "barrier", "definition": "The energy of the saddle less that of the adsorbed complex. The path itself starts 0.12 eV above the latter, and no barrier between those two was calculated.", "eV": {"r²SCAN+rVV10": 0.9, "HSE06-D3(BJ)": 0.96, "rev-vdW-DF2": 0.81, "RPBE": 0.59, "ωB97M-V": 0.87}, "agreement": "The slab's 4 methods with dispersion span 0.15 eV, or 17% of r²SCAN+rVV10's value.", "zero_point_term_to_add_eV": {"r²SCAN+rVV10": -0.04}}, {"quantity": "saddle's energy from the gas", "definition": "The energy of the saddle less that of the reactants apart. It's negative where the saddle lies below the gas's level.", "eV": {"r²SCAN+rVV10": -2.85, "HSE06-D3(BJ)": -2.82, "rev-vdW-DF2": -2.24, "RPBE": 0.33, "ωB97M-V": -2.97}, "agreement": "The slab's 4 methods with dispersion agree on the sign, and span 0.73 eV, or 26% of r²SCAN+rVV10's value. RPBE, without dispersion, has the opposite sign to r²SCAN+rVV10."}, {"quantity": "reverse barrier", "definition": "The energy of the saddle less that of the path's end.", "eV": {"r²SCAN+rVV10": 0.04, "HSE06-D3(BJ)": 0.12, "rev-vdW-DF2": 0.04, "RPBE": 0.16, "ωB97M-V": 0.03}, "agreement": "The slab's 4 methods with dispersion span 0.09 eV.", "zero_point_term_to_add_eV": {"r²SCAN+rVV10": -0.01}}, {"quantity": "adsorption energy", "definition": "The energy of the adsorbed complex less that of the reactants apart. It's negative where the gas binds, before it reacts. Only places near the reacting sites were searched.", "eV": {"r²SCAN+rVV10": -3.75, "HSE06-D3(BJ)": -3.77, "rev-vdW-DF2": -3.05, "RPBE": -0.26, "ωB97M-V": -3.83}, "agreement": "The slab's 4 methods with dispersion agree on the sign, and span 0.78 eV, or 21% of r²SCAN+rVV10's value. RPBE, without dispersion, has the same sign as r²SCAN+rVV10."}, {"quantity": "reaction energy", "definition": "The energy of the path's end less that of the reactants apart. It's negative where the step releases energy. The product is the minimum in which this path ends, and may not be the lowest.", "eV": {"r²SCAN+rVV10": -2.89, "HSE06-D3(BJ)": -2.93, "rev-vdW-DF2": -2.28, "RPBE": 0.16, "ωB97M-V": -2.99}, "agreement": "The slab's 4 methods with dispersion agree on the sign, and span 0.71 eV, or 25% of r²SCAN+rVV10's value. RPBE, without dispersion, has the opposite sign to r²SCAN+rVV10."}, {"quantity": "reaction energy to the lowest product found", "definition": "The same equation's energy, to the lowest product of a separate search over sites and conformers, which a learned potential proposed and DFT relaxed. No path to that product was calculated. This case's series take this value. Its route or site, before it relaxed: with the molecule's Ti brought to an O atom bonded to three Zn, and its O to a Zn atom bonded to three O. In it Zn114 is bonded to O122, O106, O108 and O133; O128 is bonded to Ti129, Zn104, Zn120 and Zn98; Ti129 is bonded to O144, O155, O166, O128 and O126; O133 is bonded to C131, Zn120 and Zn114.", "eV": {"r²SCAN+rVV10": -3.63, "HSE06-D3(BJ)": -3.5, "rev-vdW-DF2": -2.96, "RPBE": -0.09, "ωB97M-V": -3.71}, "agreement": "The slab's 4 methods with dispersion agree on the sign, and span 0.75 eV, or 21% of r²SCAN+rVV10's value. RPBE, without dispersion, has the same sign as r²SCAN+rVV10."}], "notes": ["No rate is given, since the barrier or the vibrations that were calculated don't support one."], "states": {"about": "All of these are r²SCAN+rVV10's, unless a key names another method. An atom's number is its place in the cell, and a bonded neighbour is any atom within about 1.3 times the sum of the covalent radii, which at a saddle can be a mere contact. Energies count from the surface before the step, with any arriving gas far away. An imaginary wavenumber is from DFT's curvature along a direction that the optimiser's model gave, so its size is a lower limit. Stiff vibrations are the harmonic ones above 1300 cm⁻¹, of the atoms around the reacting bonds alone. A slab's gap and edges are those of the whole thin slab at its k-points, surface states and underside included, so they aren't the material's own. Where a molecule has no bound empty level, its LUMO is a state of its box. The dipole is the whole cell's, and is positive where its positive end is on top.", "in_order": [{"state": "the surface before the step", "is": "a minimum", "bonded_neighbours_Å": {"Zn119": "O127 1.84, O105 1.91, O111 1.91", "O128": "Zn120 1.84, Zn98 1.91, Zn104 1.91"}, "bader_charges_e": {"Zn119": 1.25, "O128": -1.24}, "gap_eV": {"r²SCAN+rVV10": 1.26, "HSE06-D3(BJ)": 2.55}, "band_edges_from_the_vacuum_eV": {"r²SCAN+rVV10": {"highest_filled": -5.89, "lowest_empty": -4.63}, "HSE06-D3(BJ)": {"highest_filled": -6.7, "lowest_empty": -4.15}}, "dipole_e_Å": -0.01}, {"state": "the arriving gas", "is": "a molecule of TiC₁₂H₂₈O₄", "lengths_Å": {"Ti129–O144": 1.8}, "stiff_vibrations_per_cm": [1306, 1348, 2973], "bonded_neighbours_Å": {"Ti129": "O133 1.80, O144 1.80, O155 1.81, O166 1.81", "O144": "C142 1.41, Ti129 1.80"}, "bader_charges_e": {"Ti129": 2.26, "O144": -1.17}, "homo_lumo_gap_eV": {"r²SCAN+rVV10": 4.69, "HSE06-D3(BJ)": 5.96}}, {"state": "the adsorbed complex", "is": "a minimum off the path, the lowest that was found with the gas whole, which may lie at another site", "energy_eV": -3.75, "lengths_Å": {"Ti129–O144": 2.02, "Ti129–O128": 1.92, "O166–Zn120": 1.95}, "stiff_vibrations_per_cm": [1385, 3011], "bonded_neighbours_Å": {"Zn120": "O112 1.92, O106 1.93, O166 1.95, O128 2.07", "O128": "Ti129 1.92, Zn104 2.00, Zn98 2.01, Zn120 2.07", "Ti129": "O155 1.79, O133 1.80, O128 1.92, O144 2.02, O166 2.03", "O144": "C142 1.44, Zn119 1.99, Ti129 2.02", "O166": "C164 1.43, Zn120 1.95, Ti129 2.03"}, "bader_charges_e": {"Zn120": 1.31, "O128": -1.27, "Ti129": 2.31, "O144": -1.19, "O166": -1.22, "sum over the atoms from the gas": -0.01}, "gap_eV": {"r²SCAN+rVV10": 1.32, "HSE06-D3(BJ)": 2.62}, "dipole_e_Å": 0.64, "other_bonds_since_the_reactants": "Zn120–O166 formed"}, {"state": "the path's start", "is": "a minimum", "energy_eV": -3.63, "lengths_Å": {"Ti129–O128": 1.91, "O144–Zn119": 1.99, "Ti129–O144": 2.01}, "other_bonds_since_the_reactants": "Zn120–O166 formed"}, {"state": "the saddle", "is": "a saddle", "energy_eV": -2.85, "lengths_Å": {"Ti129–O128": 1.79, "O144–Zn119": 2.03, "Ti129–O144": 2.79}, "angles_deg": {"O144–Ti129–O128": 82, "Ti129–O144–Zn119": 104}, "imaginary_wavenumber_per_cm": 64, "stiff_vibrations_per_cm": [1303, 1357, 2970], "bonded_neighbours_Å": {"Zn119": "O111 2.00, O127 2.00, O105 2.02, O144 2.03", "O128": "Ti129 1.79, Zn98 1.98, Zn104 1.98", "Ti129": "O133 1.78, O128 1.79, O155 1.83, O166 1.97", "O144": "C142 1.43, Zn119 2.03, Zn117 2.22"}, "bader_charges_e": {"Zn119": 1.3, "O128": -1.2, "Ti129": 2.28, "O144": -1.19, "sum over the atoms from the gas": -0.09}, "gap_eV": {"r²SCAN+rVV10": 1.31, "HSE06-D3(BJ)": 2.6}, "dipole_e_Å": 0.83, "other_bonds_since_the_reactants": "Zn117–O144, Zn120–O127 and Zn120–O166 formed, and Zn120–O128 parted"}, {"state": "the path's end", "is": "a minimum", "energy_eV": -2.89, "lengths_Å": {"Ti129–O128": 1.78, "O144–Zn119": 2.0, "Ti129–O144": 3.47}, "stiff_vibrations_per_cm": [1312, 1344, 2935], "bonded_neighbours_Å": {"Zn119": "O111 1.99, O127 2.00, O144 2.00, O105 2.02", "O128": "Ti129 1.78, Zn98 1.99, Zn104 2.00", "Ti129": "O128 1.78, O133 1.78, O155 1.80, O166 1.91", "O144": "C142 1.42, Zn119 2.00, Zn117 2.06"}, "bader_charges_e": {"Zn119": 1.3, "O128": -1.2, "Ti129": 2.27, "O144": -1.2, "sum over the atoms from the gas": -0.09}, "gap_eV": {"r²SCAN+rVV10": 1.31, "HSE06-D3(BJ)": 2.6}, "dipole_e_Å": 0.89, "other_bonds_since_the_reactants": "Zn117–O144, Zn120–O127 and Zn120–O166 formed, and Zn120–O128 parted"}]}, "structures": {"about": "Positions in Å of the reacting groups and the atoms that hold them, with the vacuum along +z. The slab is periodic in its plane, so two bonded atoms may be printed a cell apart. The minima and saddles are r²SCAN+rVV10's.", "the path's start": "Zn98 12.93 -0.02 14.39; Zn104 9.66 0.03 14.44; O105 12.84 1.93 14.38; O111 9.69 1.97 14.32; Zn117 8.08 2.76 14.97; Zn119 11.25 2.63 15.37; Zn120 11.37 -2.68 15.29; O127 11.30 4.53 15.33; O128 11.29 -0.62 15.39; Ti129 11.44 -0.42 17.29; C130 14.52 1.56 17.64; C131 14.09 0.50 18.65; C132 14.17 1.00 20.08; O133 12.77 0.06 18.40; H134 14.50 1.09 16.65; H135 13.85 2.43 17.67; H136 15.53 1.90 17.85; H137 14.76 -0.36 18.53; H138 13.51 1.87 20.21; H139 13.85 0.22 20.77; H140 15.19 1.30 20.33; C141 11.11 3.42 18.48; C142 10.36 2.15 18.13; C143 8.89 2.43 17.86; O144 10.94 1.51 16.98; H145 12.15 3.20 18.75; H146 11.11 4.11 17.63; H147 10.64 3.91 19.34; H148 10.43 1.45 18.97; H149 8.42 1.54 17.43; H150 8.35 2.68 18.78; H151 8.79 3.29 17.19; C152 7.61 -1.23 18.38; C153 8.95 -1.88 18.11; C154 9.21 -3.08 19.00; O155 9.98 -0.91 18.26; H156 6.81 -1.98 18.30; H157 7.60 -0.82 19.39; H158 7.42 -0.45 17.66; H159 8.96 -2.24 17.06; H160 9.27 -2.78 20.05; H161 10.13 -3.59 18.73; H162 8.39 -3.80 18.89; C163 12.70 -2.81 19.43; C164 12.72 -3.27 17.98; C165 14.16 -3.49 17.53; O166 12.07 -2.33 17.10; H167 12.95 -3.66 20.07; H168 11.72 -2.43 19.72; H169 13.43 -2.03 19.61; H170 12.18 -4.22 17.89; H171 14.67 -2.52 17.45; H172 14.71 -4.09 18.26; H173 14.21 -4.08 16.60", "the saddle": "Zn98 12.86 0.05 14.47; Zn104 9.61 0.10 14.29; O105 12.79 2.03 14.47; O111 9.77 2.02 14.15; Zn117 8.28 2.54 15.34; Zn119 11.15 2.81 15.36; Zn120 11.32 -3.41 15.41; O127 11.30 4.80 15.29; O128 11.18 -0.51 15.34; Ti129 10.98 -0.59 17.11; C130 14.09 1.79 17.68; C131 13.37 0.84 18.64; C132 12.98 1.51 19.94; O133 12.22 0.31 18.02; H134 14.38 1.21 16.80; H135 13.44 2.63 17.42; H136 14.99 2.20 18.15; H137 14.05 0.00 18.84; H138 12.34 2.37 19.75; H139 12.44 0.81 20.58; H140 13.87 1.86 20.48; C141 10.22 3.85 18.24; C142 9.66 2.45 18.05; C143 8.17 2.41 18.31; O144 9.91 1.96 16.73; H145 11.30 3.87 18.02; H146 9.73 4.54 17.55; H147 10.07 4.19 19.26; H148 10.16 1.77 18.76; H149 7.78 1.42 18.09; H150 7.93 2.65 19.35; H151 7.66 3.16 17.68; C152 7.07 -1.26 18.16; C153 8.43 -1.92 18.08; C154 8.65 -2.90 19.22; O155 9.45 -0.95 18.05; H156 6.28 -2.01 18.14; H157 6.99 -0.70 19.10; H158 6.93 -0.58 17.32; H159 8.47 -2.51 17.13; H160 8.66 -2.36 20.17; H161 9.60 -3.43 19.11; H162 7.85 -3.64 19.24; C163 12.22 -2.49 19.50; C164 12.20 -3.24 18.18; C165 13.60 -3.69 17.78; O166 11.64 -2.44 17.11; H167 12.46 -3.20 20.30; H168 11.26 -2.03 19.72; H169 12.99 -1.72 19.49; H170 11.56 -4.13 18.27; H171 14.22 -2.80 17.61; H172 14.06 -4.26 18.59; H173 13.61 -4.33 16.90", "the path's end": "Zn98 12.86 0.05 14.46; Zn104 9.63 0.08 14.38; O105 12.78 2.03 14.48; O111 9.75 2.00 14.16; Zn117 8.26 2.60 15.35; Zn119 11.13 2.81 15.34; Zn120 11.35 -3.53 15.38; O127 11.31 4.79 15.24; O128 11.22 -0.54 15.43; Ti129 11.23 -0.90 17.17; C130 14.08 1.74 17.70; C131 13.47 0.76 18.70; C132 13.04 1.43 19.99; O133 12.36 0.10 18.12; H134 14.38 1.16 16.82; H135 13.34 2.50 17.43; H136 14.95 2.23 18.12; H137 14.22 -0.01 18.92; H138 12.31 2.22 19.78; H139 12.57 0.70 20.66; H140 13.90 1.87 20.49; C141 10.38 3.91 18.33; C142 9.64 2.61 18.06; C143 8.16 2.72 18.39; O144 9.78 2.22 16.70; H145 11.44 3.81 18.07; H146 9.96 4.70 17.70; H147 10.30 4.20 19.38; H148 10.08 1.81 18.68; H149 7.65 1.79 18.16; H150 8.01 2.94 19.46; H151 7.72 3.54 17.81; C152 7.27 -1.15 18.27; C153 8.52 -1.97 18.08; C154 8.72 -3.01 19.17; O155 9.65 -1.12 18.01; H156 6.38 -1.80 18.29; H157 7.32 -0.61 19.22; H158 7.16 -0.45 17.45; H159 8.44 -2.53 17.12; H160 8.83 -2.52 20.14; H161 9.61 -3.61 18.98; H162 7.86 -3.69 19.21; C163 12.50 -2.89 19.46; C164 12.64 -3.47 18.07; C165 14.10 -3.52 17.63; O166 11.88 -2.69 17.11; H167 12.95 -3.56 20.18; H168 11.45 -2.75 19.73; H169 13.01 -1.92 19.53; H170 12.22 -4.48 18.04; H171 14.48 -2.50 17.51; H172 14.71 -4.02 18.39; H173 14.22 -4.12 16.71"}, "notes_on_the_results": {"doubts": ["Another proposed path, which might be lower, came to nothing in DFT. The path has a hump, at which no saddle was found.", "In the saddle the molecule comes within 2.4 Å of its periodic image, so the values are those of a crowded layer."]}, "run_times": ["search for the step's paths with the learned potential PET-MAD and D3(BJ) (173 atoms): 19,688 s on 16 vCPUs (AMD EPYC).", "first guesses at the step's saddles with the learned potential PET-MAD and D3(BJ) (173 atoms): 923 s on 16 vCPUs (AMD EPYC).", "searches for saddles and their ends with a learned potential, and not DFT, 3 runs (173 atoms): 58 to 478 s each on one shared H100.", "turning groups about their bonds, with no energies: 4 s on 4 vCPUs (AMD EPYC).", "relaxations with a learned potential, and not DFT, 2 runs (173 atoms): 68 to 77 s each on one shared H100.", "checks of the proposed structures with the learned potential PET-MAD and D3(BJ), 2 runs (173 atoms): 34 to 1,162 s each on 8 vCPUs (AMD EPYC, Intel Xeon).", "r²SCAN+rVV10 relaxation in our DFT code, with the learned potential PET-MAD choosing the steps, 9 runs (128 to 173 atoms): 35 to 222 s each on 16 vCPUs (AMD EPYC, Intel Xeon).", "r²SCAN+rVV10 single point in our DFT code, with a search for lower electronic states, 12 runs (128 to 173 atoms): 58 to 349 s each on 16 vCPUs (AMD EPYC, AMD EPYC 9755, Intel Xeon, Intel Xeon 6975P-C).", "r²SCAN+rVV10 relaxation of a molecule in our DFT code, with the learned potential PET-MAD choosing the steps (45 atoms): 53 s on 16 vCPUs (AMD EPYC).", "r²SCAN+rVV10 single point of a molecule in our DFT code, with a search for lower electronic states (45 atoms): 74 s on 16 vCPUs (AMD EPYC).", "r²SCAN+rVV10 search for saddles and their ends in our DFT code, with the learned potential PET-MAD choosing the steps (173 atoms): 3,782 s on 16 vCPUs (AMD EPYC).", "search for the lowest product with the learned potential PET-MAD and D3(BJ) (173 atoms): 1,202 s on 16 vCPUs (AMD EPYC).", "rev-vdW-DF2 single point in our DFT code, with a search for lower electronic states, 2 runs (128 to 173 atoms): 68 to 108 s each on 16 vCPUs (AMD EPYC).", "RPBE single point in our DFT code, with a search for lower electronic states, 2 runs (128 to 173 atoms): 45 to 93 s each on 16 vCPUs (AMD EPYC, Intel Xeon).", "HSE06-D3(BJ) single point in our DFT code, with a search for lower electronic states (173 atoms): 17 s on one H100.", "ωB97M-V single point in our DFT code, with a search for lower electronic states (173 atoms): 33 s on one H100.", "rev-vdW-DF2 single point of a molecule in our DFT code, with a search for lower electronic states (45 atoms): 37 s on 16 vCPUs (AMD EPYC).", "RPBE single point of a molecule in our DFT code, with a search for lower electronic states (45 atoms): 30 s on 16 vCPUs (AMD EPYC).", "HSE06-D3(BJ) single point of a molecule in our DFT code, with a search for lower electronic states (45 atoms): 26 s on one H200.", "ωB97M-V single point of a molecule in our DFT code, with a search for lower electronic states (45 atoms): 27 s on one H200.", "HSE06-D3(BJ) single point in our DFT code, with a search for lower electronic states (128 atoms): 14 s on one H200.", "ωB97M-V single point in our DFT code, with a search for lower electronic states (128 atoms): 31 s on one H200.", "rev-vdW-DF2 single points on 3 structures in our DFT code, with a search for lower electronic states (173 atoms): 264 s on 16 vCPUs (Intel Xeon).", "RPBE single points on 3 structures in our DFT code, with a search for lower electronic states (173 atoms): 700 s on 16 vCPUs (Intel Xeon).", "HSE06-D3(BJ) single points on 3 structures in our DFT code, with a search for lower electronic states (173 atoms): 51 s on one H100.", "ωB97M-V single points on 3 structures in our DFT code, with a search for lower electronic states (173 atoms): 101 s on one H100.", "r²SCAN+rVV10 force constants by finite differences in our DFT code, 5 runs (45 to 173 atoms): 291 to 2,143 s each on 16 vCPUs (AMD EPYC, Intel Xeon)."]}